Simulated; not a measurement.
{"formula": "C9H5Cl2NO", "space_group": "P2/c", "property": "refractive index and optical absorption", "method": {"name": "r²SCAN+rVV10 by independent particles, moved to HSE06's gap, without excitons, local fields, phonons or spin–orbit coupling", "program": "dft", "known_error": "In our tests on three crystals of molecules or rare-gas atoms the refractive index was 6 to 9% too high, partly because their relaxed cells are denser than the measured ones."}, "notes": ["Local fields, which are strong in a molecule or a molecular ion, would lower the index most along its bonds, and can halve the birefringence, though they hardly changed a carbonate's.", "The onsets rest on HSE06's gap, which is too narrow in such crystals, and leave out excitons, which lower a real edge and so take back much of that error, or reverse it. In our two tests, that gap lay 0.3 and 0.4 eV above the measured edge of absorption.", "The remaining notes are on the crystal's structure and ground state.", "In a crystal of molecules, the gap in r²SCAN+rVV10 was typically 35 to 45% narrower than by G₀W₀ in our tests."], "values": {"refractive_index_at_long_wavelengths": 1.92, "electronic_permittivity": 3.69, "refractive_index_at_589_nm": 2.02, "refractive_index_at_589_nm_by_polarisation": {"along b": 1.75, "nearly perpendicular to the ab plane": 2.1, "at 4° from a": 2.18}, "birefringence_at_long_wavelengths": 0.359, "birefringence_at_589_nm": 0.429, "abbe_number": 11, "onset_of_direct_absorption_at_1_per_μm_eV": 3.08, "onset_above_band_gap_eV": 0.04, "onset_of_direct_absorption_at_10_per_μm_eV": 3.25, "direct_absorption_at_589_nm_per_μm": 0, "efficiency_of_an_ideal_solar_cell_0.5_μm_thick_by_direct_absorption_percent": 3.6}, "structure": {"cell": {"a": 15.451, "b": 3.746, "c": 16.02, "beta": 118.52}, "sites": [["C", "4g", 0.0589, 0.093, 0.4309], ["C", "4g", 0.136, 0.1843, 0.5207], ["C", "4g", 0.1654, 0.1547, 0.8841], ["C", "4g", 0.1781, 0.3239, 0.811], ["C", "4g", 0.2306, 0.0975, 0.5419], ["C", "4g", 0.2484, 0.0792, 0.9742], ["C", "4g", 0.2727, 0.4221, 0.8318], ["C", "4g", 0.3428, 0.186, 0.99], ["C", "4g", 0.3548, 0.3552, 0.9204], ["H", "4g", 0.017, 0.1549, 0.0885], ["H", "4g", 0.0409, 0.2617, 0.7127], ["H", "4g", 0.1212, 0.3189, 0.5724], ["H", "4g", 0.2921, 0.1636, 0.6104], ["H", "4g", 0.4268, 0.4354, 0.9317], ["O", "4g", 0.103, 0.3897, 0.7254], ["N", "4g", 0.0725, 0.07, 0.865], ["Cl", "4g", 0.2915, 0.3758, 0.2449], ["Cl", "4g", 0.4453, 0.1013, 0.0988]], "relaxed_in": "r²SCAN+rVV10", "starting_structure": "a measured one from the Crystallography Open Database"}, "ground_state": {"method": "r²SCAN+rVV10", "program": "dft", "energy_above_hull_meV_per_atom": 282, "magnetic_order": "none"}, "notes_on_the_results": {"notes": ["Every transition is moved up by 0.71 eV, which makes the least direct gap 3.05 eV, as in HSE06. That is also its band gap, to within 0.02 eV.", "The transition across r²SCAN+rVV10's least direct gap, at Γ, is forbidden or nearly so: its Kane energy 2|p|²/m is under 0.01 eV. The first transition at that point whose mean Kane energy is 1 eV or more lies 1.10 eV higher.", "Some polarisation reaches 1 per μm at 3.06 eV, and each has done so by 4.03 eV. But they don't all reach it at once until 4.21 eV.", "Up to 10 eV, the mean ε₂, smoothed by 0.1 eV, has 6 peaks, of which the lowest in energy and the most prominent are 1.8 at 3.5 eV, 7.7 at 4.6 eV, 6.1 at 5.6 eV and 1.6 at 6.6 eV.", "Sunlight (AM1.5G) offers 1.6 mA/cm² above the band gap of 3.04 eV, of which a film 500 nm thick on a mirror, with no reflection at its front, absorbs 1.4. With only the radiative loss of a perfect absorber with that gap, a film's efficiency would be 3.6%."]}, "run_times": {"this_property": ["HSE06 single point with band energies (72 atoms, 15 k-points, bands at 7 k-points): 57 s on 32 vCPUs (Intel Xeon).", "r²SCAN+rVV10 single point with independent-particle optics (72 atoms, 24 k-points, 319 bands, k·p interpolation between the k-points): 69 s on 16 vCPUs (Intel Xeon).", "r²SCAN+rVV10 single point with independent-particle optics (72 atoms, 24 k-points, 1 k-point for the optics, 96 empty bands): 45 s on 16 vCPUs (Intel Xeon).", "Together these used 61 vCPU-minutes."]}}